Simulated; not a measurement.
{"formula": "KBiP2S6", "space_group": "P2_1", "property": "Seebeck coefficient against doping and temperature", "of": {"carriers": "holes"}, "method": {"name": "Boltzmann equation at a constant relaxation time, on HSE06's bands with spin–orbit coupling, as our own script fitted them to its levels and r²SCAN's", "program": "The DFT code and BoltzTraP2 26.3.1", "known_error": "In our only tests with gaps over 1 eV in r²SCAN, on three oxides and TiCoSb, whose gaps reach 2.2 eV, it fell short of all 14 measured coefficients, typically by a third. Our checks add no k-points between the lines that a note describes, so a value can occasionally be off by several times what they show, above all where many bands cross near an edge, as in a supercell."}, "notes": ["Each mass is that of one parabolic band with as many holes and the same conductivity or Seebeck coefficient.", "The values without an axis are for grains of all orientations side by side. In so low a symmetry the axes are the conductivity's principal ones, which are found anew at each doping and temperature.", "While one sign of carrier conducts, the coefficient depends on how the relaxation time changes with energy, and not on its length. The second set of values has scattering in proportion to the density of states, which in doped crystals missed measurements by more, nearly always falling short, and sometimes had the wrong sign.", "The highest power factor is sought among the dopings of 10¹⁷ to 10²¹ per cm³ that give the coefficient the carriers' own sign, and leave the Fermi level within 0.5 eV of the gap.", "Doping only moves the Fermi level in the static crystal's bands, which is crude at 10²¹ per cm³. Phonon drag and polarons are left out, and whether the crystal can be so doped or so heated isn't calculated.", "The remaining notes are on the crystal's structure and ground state.", "Without spin–orbit coupling, the gap in r²SCAN of a compound of Pb, Bi or Po can be far wider than the real one, as it is in PbTe and Bi₂Te₃.", "With spin–orbit coupling a gap in r²SCAN is usually too narrow, so it needn't be nearer the real one than the gap without."], "values": {"net_doping_per_cm3": [1e+18, 1e+19, 1e+20, 1e+21], "seebeck_coefficient_microvolt_per_K": {"300 K": [608, 411, 226, 80], "600 K": [712, 514, 318, 134], "900 K": [764, 566, 368, 176]}, "seebeck_coefficient_with_scattering_by_density_of_states_microvolt_per_K": {"300 K": [525, 328, 138, 6], "600 K": [631, 433, 237, 59], "900 K": [694, 496, 299, 109]}, "seebeck_coefficient_by_axis_microvolt_per_K": {"best conducting": {"300 K": [584, 386, 199, 56], "600 K": [683, 484, 288, 104], "900 K": [735, 537, 339, 208]}, "second": {"300 K": [618, 421, 235, 76], "600 K": [713, 515, 318, 130], "900 K": [762, 564, 366, 146]}, "third": {"300 K": [672, 475, 289, 118], "600 K": [761, 563, 365, 172], "900 K": [801, 603, 404, 173]}}, "conductivity_over_relaxation_time_1e18_per_ohm_m_s": {"300 K": [0.014, 0.14, 1.4, 9.3], "600 K": [0.0083, 0.082, 0.8, 6.0], "900 K": [0.0052, 0.052, 0.51, 4.3]}, "conductivity_over_relaxation_time_by_axis_1e18_per_ohm_m_s": {"best conducting": {"300 K": [0.024, 0.23, 2.1, 11], "600 K": [0.011, 0.11, 1.0, 6.6], "900 K": [0.0059, 0.059, 0.57, 4.4]}, "second": {"300 K": [0.013, 0.13, 1.3, 9.2], "600 K": [0.0078, 0.078, 0.76, 5.8], "900 K": [0.0049, 0.049, 0.48, 4.3]}, "third": {"300 K": [0.0068, 0.068, 0.71, 7.9], "600 K": [0.0062, 0.062, 0.62, 5.7], "900 K": [0.0048, 0.048, 0.48, 4.0]}}, "fermi_level_below_the_valence_band_top_eV": {"300 K": [-0.12, -0.06, 0.01, 0.1], "600 K": [-0.31, -0.19, -0.07, 0.06], "900 K": [-0.54, -0.36, -0.18, 0.01]}, "conductivity_mass_in_electron_masses": {"300 K": [1.9, 2.0, 2.1, 3.0], "600 K": [3.4, 3.4, 3.5, 4.7], "900 K": [5.4, 5.4, 5.5, 6.6]}, "seebeck_mass_in_electron_masses": {"300 K": [2.4, 2.4, 2.6, 2.8], "600 K": [2.7, 2.7, 2.7, 2.6], "900 K": [2.7, 2.7, 2.7, 2.6]}, "highest_power_factor_over_relaxation_time_1e10_W_per_m_K2_s": {"300 K": 8.7, "600 K": 12, "900 K": 13}, "doping_at_that_power_factor_per_cm3": {"300 K": 4e+20, "600 K": 5e+20, "900 K": 8e+20}, "seebeck_coefficient_at_that_power_factor_microvolt_per_K": {"300 K": 141, "600 K": 187, "900 K": 192}, "gap_of_these_bands_eV": 2.32}, "structure": {"cell": {"a": 6.689, "b": 7.558, "c": 9.932, "beta": 92.1}, "sites": [["K", "2a", 0.1976, 0, 0.0026], ["Bi", "2a", 0.2929, 0.7396, 0.4847], ["P", "2a", 0.1873, 0.2886, 0.328], ["P", "2a", 0.2982, 0.511, 0.201], ["S", "2a", 0.0738, 0.7029, 0.7523], ["S", "2a", 0.0905, 0.702, 0.2289], ["S", "2a", 0.155, 0.4019, 0.5153], ["S", "2a", 0.3272, 0.4268, 0.0154], ["S", "2a", 0.4071, 0.0998, 0.3288], ["S", "2a", 0.4489, 0.0887, 0.6903]], "relaxed_in": "r²SCAN", "starting_structure": "a measured one from the Crystallography Open Database"}, "ground_state": {"method": "r²SCAN", "program": "dft", "energy_above_hull_meV_per_atom": 0, "magnetic_order": "none"}, "notes_on_the_results": {"notes": ["The bands are r²SCAN's, corrected by a fit to HSE06's own levels at 35 k-points. Near the edges the fit misses a point that is left out of it by about 5 meV, on average.", "The bands have a gap of 2.32 eV, against a gap of 1.83 eV in r²SCAN with spin–orbit coupling.", "Within 0.3 eV of their top, the valence bands have maxima at the zone-boundary point k = (0.5, 0, 0) (one valley), at a point near k = (0.03, 0.4, −0.17) (one valley, in one spin–orbit branch, 0.07 eV lower), at the zone-boundary point k = (0, 0.5, 0) (one valley, shared by 3 bands of one spin, 0.08 eV lower), at the zone-boundary point k = (0.5, 0.5, 0) (one valley, 0.14 eV lower) and further off at other points. Here k is in the reciprocal axes of the conventional cell. Valleys with a barrier of under 15 meV between them count as one. Where the coupling parts the spins, a valley that is named for a point may lie beside it. Where two bands cross, the interpolation can make the crossing look like a valley.", "The sums count the calculated bands' states within 1.2 eV of the band edges, with BoltzTraP2's limit on the Fermi function's argument (fd._FD_XMAX) set to 60. For the second set, our script finds the mean squared velocity at each energy in bins of 0.005 meV, on up to eight randomly shifted k-meshes.", "BoltzTraP2 interpolated the bands from 755 k-points that symmetry leaves distinct, and misses further points near the edges by about 1 meV. The crystal's lattice planes lie up to 9.9 Å apart, so each k-point near a band edge was put on a line of 16 across the zone, at right angles to those planes. As a check, the sums were repeated with lines of half as many, and with a Fourier series that is smoother from one line to the next, each time with other random shifts. That changes the given tables of Seebeck coefficients and conductivities by 1% or less, with a coefficient's size taken as at least 86 μV/K and at most 500."]}, "run_times": {"this_property": ["r²SCAN+SOC single point with band energies, 6 runs (20 atoms, 24 k-points): from 27 s (bands at 5 k-points) to 2.7 min (bands at 81 k-points) on 16 vCPUs (AMD EPYC), summing to 7.1 min.", "Gaussian-process model of a hybrid's correction to the bands, 3 runs: 2 to 3 s each on 4 vCPUs (AMD EPYC), summing to 7 s.", "HSE06+SOC single point with band energies, 2 runs (20 atoms, 8 k-points, light settings): 2.3 min (bands at 12 k-points) and 3.5 min (bands at 18 k-points) on 32 vCPUs (AMD EPYC).", "r²SCAN+SOC single point with band energies, 6 runs (20 atoms, 24 k-points): from 2.3 min to 4.0 min (both of those: bands at 97 k-points) on 16 vCPUs (Intel Xeon), summing to 18 min.", "BoltzTraP2, band interpolation and Boltzmann transport, 3 runs (20 atoms, 30 bands): from 15 s (383 irreducible k-points) to 26 s (755 irreducible k-points) on 4 vCPUs (AMD EPYC), summing to 60 s.", "BoltzTraP2, band interpolation and search for valleys (20 atoms, 30 bands, 180 irreducible k-points): 3 s on 4 vCPUs (AMD EPYC).", "Together these used 9.8 vCPU-hours."]}}